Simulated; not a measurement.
{"formula": "RbEr(SeO3)Cl2", "space_group": "P2_1/c", "property": "lattice thermal conductivity", "of": {"temperature_K": 300}, "method": {"name": "the phonons' Boltzmann equation with three-phonon, four-phonon and isotope scattering, and wave-like tunnelling between branches, on forces from r²SCAN", "program": "Our DFT code, phono3py 4.13 and FourPhonon 1.3, with our own scripts for the force constants", "known_error": "In our tests near 300 K, some in PBEsol, crystals that were too anharmonic for this method or had imaginary modes came out at 0.3 to 4 times the measured value."}, "notes": ["The crystal is taken as perfectly ordered, and any mixing of its elements on one kind of site, as in a solid solution, would usually lower the conductivity, and greatly if their masses differ widely.", "Wavevectors q are in the reciprocal axes of the conventional cell.", "Our tests of these vibrations against measurement had no crystal with a partly filled 4f shell in the core.", "The remaining notes are on the crystal's structure and ground state.", "Er is calculated as trivalent, with its 4f electrons held in the core, so their moment and levels are left out. Its PAW file is pslibrary's, regenerated with an added f projector that was set by agreement with VASP.", "The gap in r²SCAN is usually too narrow, but the 4f levels that are left out, above all Pr's and Tb's, can really lie inside a wide gap, and make the real one narrower still."], "caution": "Some of these results are doubtful; see the notes after them.", "values": {"conductivity_W_per_m_K": null}, "structure": {"cell": {"a": 6.533, "b": 6.915, "c": 17.371, "beta": 104.96}, "sites": [["Rb", "4e", 0.2368, 0.1975, 0.0595], ["Er", "4e", 0.1371, 0.6494, 0.2591], ["Se", "4e", 0.3691, 0.154, 0.2945], ["Cl", "4e", 0.1036, 0.6569, 0.1059], ["Cl", "4e", 0.2417, 0.6321, 0.4151], ["O", "4e", 0.1803, 0.1742, 0.7562], ["O", "4e", 0.1859, 0.527, 0.7648], ["O", "4e", 0.4922, 0.6462, 0.274]], "relaxed_in": "r²SCAN", "starting_structure": "a calculated one from the Materials Project"}, "ground_state": {"method": "r²SCAN", "program": "our DFT code", "energy_above_hull_meV_per_atom": 0, "magnetic_order_without_4f_moments": "none"}, "notes_on_the_results": {"notes": ["The conductivity isn't settled, since at 300 K the calculated widths of its phonons are on average 8.3% of their frequencies, and we trust this perturbation theory only up to 8%. Without four-phonon scattering, whose calculated rates are unsure once they are so high, the mean width would be 4.8%. The fitted force constants give no imaginary phonon.", "The solution itself came to 0.55 W/(m K), as a mean over directions. That and the figures below may be far off, and count as no values. In our tests, crystals that were too anharmonic mostly came out at 0.4 to 0.9 times their measured conductivities, but CuI at 4 times. The force constants were fitted to the forces in 70 randomly displaced supercells, with Born charges found by perturbation theory in our DFT code with r²SCAN.", "By direction, the solution came to 0.65 W/(m K) along a, 0.66 along b and 0.38 along c, and its principal values are 0.33, 0.66 and 0.66. The lowest lies 8° from the normal to a and b.", "The heat capacity is 1.48 MJ/(m³ K). In displacements as large as classical thermal motion's, the cubic forces are 17% of the harmonic ones. The strongest bonds set that figure, which says little of a loosely held atom. Over all the modes, most of which carry little heat, the phonons' widths are on average 8.3% of their frequencies, and would be 4.8% without four-phonon scattering. Four-phonon collisions make 32% of the scattering of those that carry the heat.", "Half of the heat is carried by phonons below 61 cm⁻¹, and nine tenths below 511, in a spectrum that reaches 868 and whose widest gap runs from 535 to 673. Half is carried by free paths of over 1.4 nm, in modes that hold 4.3% of the heat capacity. Half is carried by phonons that are faster than 1.4 km/s, and half by those that live longer than 0.89 ps. These medians follow whichever modes still carry the heat, so more scattering can raise them. Those figures are of the mean over directions. In the worst one, half of the heat is carried by modes that hold 0.10% of the heat capacity, and the carriers' velocities have a median component that way of 1.2 km/s, and their lifetimes a median of 6.4 ps. In the best, those are 4.4%, 1.3 km/s and 0.73 ps.", "By frequency, in steps of 100 cm⁻¹ from zero, the shares of the heat are 58, 16, 8, 6, 1, 3, 2 and 4%, with 2% above 800. By branch, counted from the lowest at each wavevector, the first 6 carry 11, 12, 2, 3, 5 and 4%, and the other 90 together 63%.", "These are the 8 modes with the largest shares of the heat on this mesh of 147 wavevectors, each with its number of equivalent wavevectors, its frequency, speed and lifetime, and their joint share: branch 2 at q = (0, 0, 1/3), ×2, 9 cm⁻¹, 1.4 km/s, 54 ps, 4.5%; branch 5 at q = (0, 0, 1/3), ×2, 18 cm⁻¹, 2.6 km/s, 11 ps, 3.3%; branch 1 at q = (1/7, 0, −1/3), ×2, 15 cm⁻¹, 1.9 km/s, 15 ps, 2.5%; branch 1 at q = (1/7, 0, 0), ×2, 12 cm⁻¹, 1.7 km/s, 16 ps, 2.1%; branch 2 at q = (0, 1/7, 1/3), ×4, 18 cm⁻¹, 1.9 km/s, 5.9 ps, 1.5%; branch 2 at q = (1/7, 0, 0), ×2, 13 cm⁻¹, 1.9 km/s, 9.3 ps, 1.5%; branch 6 at q = (1/7, 0, 0), ×2, 34 cm⁻¹, 3.2 km/s, 3.1 ps, 1.5%; branch 2 at q = (0, 1/7, 0), ×2, 14 cm⁻¹, 1.9 km/s, 8.5 ps, 1.3%. The modes nearest Γ also stand for the longer waves that the mesh misses, so their shares, and those of the lowest frequencies, depend on the mesh. The four-phonon rates are sampled at random, so the lifetime and share of a mode that is scattered mostly that way can be far off.", "It would be 37% higher without four-phonon scattering, the same with one isotope of each element, and the same by relaxation times, which treat every collision as resisting the flow. Tunnelling between modes gives 43% of it, or 0.23 W/(m K), which is left out of the shares of the heat above. Our own correction for the longest sound waves, which phono3py's mesh samples poorly, gives 6% of the conductivity. In grains of 100 nm, whose walls scatter every phonon, it is 0.53 W/(m K), or 96% as much. That includes 0.23 W/(m K) of tunnelling, which was calculated again with the walls' scattering added to the modes' widths. Of the heat in those grains, tunnelling aside, half is carried below 73 cm⁻¹ and nine tenths below 516, and the lowest three branches carry 22%. With tunnelling, the conductivity within such a grain is 0.63 W/(m K) along a, 0.66 along b and 0.33 along c. Tunnelling isn't calculated again for the mean values without four-phonon scattering and with one isotope of each element, but is held at 0.23 W/(m K).", "By the fitted force constants, the lowest optical mode at Γ is 19 cm⁻¹, moving the atoms mostly along b, with 50% of its kinetic energy on Er, 25% on Se, 14% on O and 10% on Cl; and the lowest mode of the waves that double the cell, at q = (0, 0, 1/2), is 10 cm⁻¹, moving the atoms mostly along b, with 39% of its kinetic energy on Er, 19% on Se, 16% on Rb, 15% on Cl and 11% on O. Under 40 cm⁻¹ the fit can be off by tens of cm⁻¹, and can hide a weak instability. A mode can be low because its atoms are heavy, so these shares needn't show which atom is held most loosely.", "At 300 K its phonons are strongly damped. Heat then also shifts their frequencies, which is left out, and can change the value by a third or more. The 4f levels of Er, which scatter phonons and hold heat in a real crystal, are left out.", "In its harmonic spectrum, by frozen waves, a mode at Γ or on the zone's boundary is too soft, beside the calculation's noise, to be sure of its frequency or that it's real."]}, "run_times": {"this_property": ["Drawing of randomly displaced supercells: 4 s on 4 vCPUs (AMD EPYC).", "Our DFT code, r²SCAN single point, 74 runs: from 10 s (96 atoms, 2 k-points) to 75 s (160 atoms, 2 k-points) on 16 vCPUs, summing to 42 min.", "Our DFT code, r²SCAN DFPT permittivity and Born charges with their ground state (32 atoms, 12 k-points): 5.3 min on 16 vCPUs (Intel Xeon).", "phono3py and FourPhonon, phonon Boltzmann transport with three-phonon scattering and randomly sampled four-phonon processes, after a fit of force constants to given forces (32 atoms, 147 three-phonon q-points): 9.4 min on 16 vCPUs (AMD EPYC).", "Together these used 15 vCPU-hours."]}}